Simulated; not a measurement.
{"formula": "SrAu2F8", "space_group": "I-4", "property": "orbital make-up of the electronic states", "method": {"name": "r²SCAN, with Löwdin's projections of the states", "program": "our DFT code", "known_error": "In our tests on 61 crystals, our DFT code and VASP agreed within 0.05 eV on a centre and 1 point on a share nine times in ten, but another choice of orbitals often changes a share by 10 to 60% of itself, and typically moves a centre by 0.1 eV, or by 0.3 for an early metal's d and 0.7 for a metal's p."}, "notes": ["Our DFT code projects the states on free atoms' orbitals, made orthogonal by Löwdin's method, and our own script averages over energy, so counts and shares are approximate.", "A shell's centre is the mean energy of the middle 80% of its filled states, over all its element's atoms, and its marks are the means around their 10% and 90% points. Its count includes its share of the bonds, so a formally empty shell has one too.", "What a shell has below the lowest energy that is counted, as in the 2s bands of N, O and F, is left out, so its count can be short.", "Energies are from the valence-band top, and states are counted down to −12 eV. A shell may have gaps between its marks, so its centre is a mean and needn't be a level. Weight in a distant band can pull a mark far out, and the centre too.", "The shares of the highest filled and the lowest empty state are means over any states that are degenerate with them. Those within 0.3 eV can differ, since a flatter band nearby can outweigh that state.", "The rest of the states lies in shells that aren't named, such as most elements' outer s, or in no orbital, as between the atoms. Most metals' empty p shells aren't projected on, so their neighbours' counts and shares take in part of that weight.", "The empty d shell of Sr is projected on for the shares, and not for the counts.", "The d shell of Sr is wide enough to take in part of the neighbours' states, so its weight in the filled states can be too high.", "These states are calculated without spin–orbit coupling, which would split Au 5d.", "The remaining notes are on the crystal's structure and ground state.", "In our tests on compounds of Rh, Ir, Pd, Pt or Au with oxygen or a halogen, the gap in r²SCAN was typically 30 to 50% narrower than HSE06's, which may itself be too wide.", "With spin–orbit coupling a gap in r²SCAN is usually too narrow, so it needn't be nearer the real one than the gap without."], "caution": "The crystal's structure or ground state is in some doubt; see the notes after the results.", "values": {"filled_shells": {"Au 5d": {"electrons_per_atom": 8.6, "centre_eV": -2.51, "lower_mark_eV": -5.6, "upper_mark_eV": -0.2}, "F 2p": {"electrons_per_atom": 5.6, "centre_eV": -2.6, "lower_mark_eV": -5.2, "upper_mark_eV": -0.4}}, "shares_within_0.3_eV_of_the_valence_band_top_percent": {"F 2p": 54, "Au 5d": 44, "the rest": 1}, "shares_within_0.3_eV_of_the_conduction_band_bottom_percent": {"Au 5d": 49, "F 2p": 45, "Sr 4d": 1, "the rest": 4}, "shares_of_the_highest_filled_state_percent": {"F 2p": 57, "Au 5d": 41, "the rest": 1}, "shares_of_the_lowest_empty_state_percent": {"Au 5d": 50, "F 2p": 42, "Sr 4d": 2, "the rest": 5}}, "structure": {"cell": {"a": 9.549, "c": 7.326}, "sites": [["Sr", "2a", 0, 0, 0], ["Sr", "2c", 0, 0.5, 0.25], ["Au", "8g", 0.1651, 0.225, 0.6226], ["F", "8g", 0.0142, 0.8347, 0.7173], ["F", "8g", 0.0509, 0.7604, 0.2828], ["F", "8g", 0.1005, 0.5904, 0.9618], ["F", "8g", 0.1532, 0.2247, 0.0252]], "relaxed_in": "r²SCAN", "starting_structure": "a calculated one from the Open Quantum Materials Database"}, "ground_state": {"method": "r²SCAN", "program": "our DFT code", "energy_above_hull_meV_per_atom": 0, "magnetic_order": "none"}, "notes_on_the_results": {"notes": ["The remaining notes are on the crystal's structure and ground state.", "Learned potentials relaxed some other structures of this formula and put them higher, and DFT didn't calculate them, so one may still be lower."]}, "run_times": {"this_property": ["Our DFT code, r²SCAN single point with density of states, 2 runs (22 atoms, 5×5×5 k-mesh, 10×10×10 k-mesh for the density of states): 74 to 80 s each on 16 vCPUs (AMD EPYC).", "Of these, the runs added for the analysis of the shells (methods run: r²SCAN) used 21 vCPU-minutes.", "Of these, the runs added for the analysis of the band edges (methods run: r²SCAN) used 20 vCPU-minutes.", "A calculation may also rest on runs that weren't added for it."]}}